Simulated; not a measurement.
{"formula": "TlCu3Se2", "space_group": "C2/m", "property": "Bader charges", "method": {"name": "r²SCAN, with Bader's analysis of the density", "program": "our DFT code", "known_error": "In our tests on over 100 crystals, our DFT code's and VASP's mean charges of an element differed by 0.01 e in the median, and by about 0.3 e at most, in perchlorates, where our DFT code's match a calculation with all the electrons."}, "notes": ["A Bader charge is not an oxidation state: in a salt it's usually smaller, and in an alloy it also counts how the atoms share the space.", "Our own script averages the atoms' charges, and gives any maximum of the density on a bond between two like atoms of a non-metal or metalloid to those atoms.", "The values leave out spin–orbit coupling.", "The remaining notes are on the crystal's structure and ground state.", "The ground state's two gaps alone don't show whether spin–orbit coupling has inverted the bands.", "r²SCAN puts Cu's and Ag's filled d levels too high, so such a compound's gap is typically 0.6 to 1.1 eV too narrow, and can close.", "With spin–orbit coupling a gap in r²SCAN is usually too narrow, unless the bands are inverted, so it needn't be nearer the real one than the gap without."], "structure": {"cell": {"a": 14.901, "b": 3.908, "c": 8.649, "beta": 110.33}, "sites": [["Tl", "4i", 0.1386, 0, 0.0481], ["Cu", "4i", 0.057, 0, 0.4111], ["Cu", "4i", 0.3127, 0, 0.5472], ["Cu", "4i", 0.4195, 0, 0.3754], ["Se", "4i", 0.1925, 0, 0.674], ["Se", "4i", 0.4732, 0, 0.774]], "relaxed_in": "r²SCAN", "starting_structure": "a calculated one from the Materials Project"}, "values": {"mean_charges_e": {"Tl": 0.57, "Cu": 0.31, "Se": -0.75}, "mean_basin_volumes_Å3": {"Tl": 30.1, "Cu": 12.7, "Se": 25.0}}, "ground_state": {"method": "r²SCAN", "program": "our DFT code", "energy_above_hull_meV_per_atom": 20, "magnetic_order": "none"}, "run_times": {"this_property": ["Our DFT code, r²SCAN single point with Bader charges (12 atoms, 200 k-points): 45 s on 4 vCPUs (AMD EPYC)."]}}